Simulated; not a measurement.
{"formula": "Nd2AuP2O", "space_group": "C2/m", "property": "Mössbauer parameters", "of": {"nucleus": "197Au"}, "method": {"name": "r²SCAN", "program": "our DFT code", "known_error": "Those of linear gold(I) were 11 to 38% too small, and those of square-planar gold(III) up to 1.9 mm/s off, most of all where the measured one is near zero."}, "notes": ["Spin–orbit coupling is left out, which can move the gradients at and beside Au. In our tests it moved some heavy elements' by next to nothing, and Bi's in Bi₂Se₃ by over half.", "The line was fitted to shifts from −1.47 to +2.45 mm/s, so one outside that range may be further off.", "The remaining notes are on the crystal's structure and ground state.", "Nd is calculated as trivalent, with its 4f electrons held in the core, so their moment and levels are left out. Its PAW file is pslibrary's, regenerated with an added f projector that was set by agreement with VASP.", "The ground state's values with spin–orbit coupling are our DFT code's without it, plus the changes that VASP finds in r²SCAN, since our DFT code can't add it with our PAW files that hold 4f electrons in the core."], "caution": "The crystal's structure or ground state is in some doubt; see the notes after the results.", "structure": {"cell": {"a": 15.27, "b": 4.225, "c": 9.926, "beta": 130.83}, "sites": [["Nd", "4i", 0.1326, 0, 0.3132], ["Nd", "4i", 0.1751, 0, 0.7327], ["Au", "4i", 0.4133, 0, 0.1266], ["P", "4i", 0.1456, 0, 0.0261], ["P", "4i", 0.4506, 0, 0.5459], ["O", "4i", 0.2792, 0, 0.631]], "relaxed_in": "r²SCAN", "starting_structure": "a measured one from the Crystallography Open Database"}, "values": {"sites": {"Au": {"isomer_shift_mm_per_s": null, "quadrupole_splitting_mm_per_s": 6.0, "Vzz_1e21_V_per_m2": 55.7, "asymmetry": 0.32, "Vzz_axis": "along a"}}}, "ground_state": {"method": "r²SCAN", "program": "our DFT code", "energy_above_hull_meV_per_atom": 0, "magnetic_order_without_4f_moments": "none"}, "notes_on_the_results": {"notes": ["The parameters are for atoms at rest. Velocities are for the γ ray of 77.3 keV. The splitting has the sign of eQVzz, for the ground level's tabulated quadrupole moment Q of +547 mb (Stone, IAEA, INDC(NDS)-0833, 2021).", "At Au the isomer shift comes out as +3.21 mm/s.", "By Löwdin's projections in our DFT code, Au's d orbitals hold 9.58 electrons, and dxy + dx²−y² − (dxz + dyz)/2 − dz² is −0.08, with z along the axis of Vzz. These counts move charge from anions to cations, so they compare only between sites with like neighbours, and to about 0.03 electron. A positive imbalance makes Vzz more positive, but uneven p orbitals, which aren't counted, often outweigh it.", "The isomer shift is against a source in Pt, from the density at the nucleus by a straight line that is fitted to the measured shifts of 12 sites. It misses those by nearly a fifth of their range, so the shift isn't given as a value. Any hyperfine field from the 4f moments of Nd is left out.", "The remaining notes are on the crystal's structure and ground state.", "The ground state's bands, in r²SCAN, touch or overlap only slightly, and that functional can close a real gap."]}, "run_times": {"this_property": ["Our DFT code, r²SCAN single point with electric field gradients (12 atoms, 882 k-points): 1.8 min on 4 vCPUs (Intel Xeon).", "Our DFT code, r²SCAN single point with electric field gradients on a coarser k-mesh as a check (12 atoms, 375 k-points): 84 s on 4 vCPUs (Intel Xeon).", "Our DFT code, r²SCAN single point (12 atoms, 375 k-points): 17 s on 16 vCPUs (AMD EPYC).", "Together these used 17 vCPU-minutes."]}}